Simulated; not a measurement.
{"formula": "La5Sb2NSe", "space_group": "P4/mmm", "property": "orbital make-up of the electronic states", "method": {"name": "r²SCAN+rVV10, with Löwdin's projections of the states", "program": "our DFT code", "known_error": "In our tests on 61 crystals, our DFT code and VASP agreed within 0.05 eV on a centre and 1 point on a share nine times in ten, but another choice of orbitals often changes a share by 10 to 60% of itself, and typically moves a centre by 0.1 eV, or by 0.3 for an early metal's d and 0.7 for a metal's p."}, "notes": ["Our DFT code projects the states on free atoms' orbitals, made orthogonal by Löwdin's method, and our own script averages over energy, so counts and shares are approximate.", "A shell's centre is the mean energy of the middle 80% of its filled states, over all its element's atoms, and its marks are the means around their 10% and 90% points. Its count includes its share of the bonds, so a formally empty shell has one too.", "What a shell has below the lowest energy that is counted, as in the 2s bands of N, O and F, is left out, so its count can be short.", "Energies are from the Fermi level, and states are counted down to −12 eV, or −17 for Sb 5s. A shell may have gaps between its marks, so its centre is a mean and needn't be a level. Weight in a distant band can pull a mark far out, and the centre too.", "Densities of states are of both spins, and are converged to about 5%, except beside narrow peaks and in dips. Those at the Fermi level are averaged over about 0.1 eV, so beside a steep edge they take in its tail.", "The rest of the states lies in shells that aren't named, such as most elements' outer s, or in no orbital, as between the atoms. Most metals' empty p shells aren't projected on, so their neighbours' counts and shares take in part of that weight.", "The d shell of La is wide enough to take in part of the neighbours' states, so its weight in the filled states and at the Fermi level can be too high.", "The f shell of La is empty in the free atom, so its count is mixed in from other states, and its weight in the filled states and at the Fermi level depends much on the projection.", "These states are calculated without spin–orbit coupling, which would split Sb 5p and Se 4p."], "structure": {"cell": {"a": 4.762, "c": 11.742}, "sites": [["La", "1a", 0, 0, 0], ["La", "2e", 0, 0.5, 0.5], ["La", "2h", 0.5, 0.5, 0.2483], ["Sb", "2g", 0, 0, 0.2847], ["N", "1d", 0.5, 0.5, 0.5], ["Se", "1c", 0.5, 0.5, 0]], "relaxed_in": "r²SCAN+rVV10", "starting_structure": "a calculated one from the Alexandria database"}, "values": {"filled_shells": {"La 5d": {"electrons_per_atom": 2.0, "centre_eV": -2.26, "lower_mark_eV": -5.5, "upper_mark_eV": -0.2}, "La 4f": {"electrons_per_atom": 0.2, "centre_eV": -2.07, "lower_mark_eV": -4.3, "upper_mark_eV": -0.2}, "Sb 5s": {"electrons_per_atom": 1.5, "centre_eV": -9.41, "lower_mark_eV": -9.6, "upper_mark_eV": -9.2}, "Sb 5p": {"electrons_per_atom": 3.7, "centre_eV": -2.68, "lower_mark_eV": -3.4, "upper_mark_eV": -2.0}, "N 2p": {"electrons_per_atom": 3.8, "centre_eV": -3.1, "lower_mark_eV": -4.3, "upper_mark_eV": -1.5}, "Se 4p": {"electrons_per_atom": 4.5, "centre_eV": -4.13, "lower_mark_eV": -4.6, "upper_mark_eV": -3.4}}, "states_at_the_fermi_level_per_eV_per_atom": 0.75, "mean_states_per_eV_per_atom_in_ranges_from_the_fermi_level": {"−1.5 to 0 eV": 0.34, "−0.3 to 0 eV": 0.68, "0 to 0.3 eV": 0.61, "0 to 1.5 eV": 1.95}, "shares_at_the_fermi_level_percent": {"La 5d": 82, "La 4f": 10, "Sb 5p": 2, "N 2p": 1, "Se 4p": 1, "the rest": 4}, "states_at_the_fermi_level_per_eV_per_atom_of_its_element": {"La 5d": 1.12, "La 4f": 0.13, "Sb 5s": 0.005, "Sb 5p": 0.084, "N 2p": 0.056, "Se 4p": 0.038}}, "ground_state": {"method": "r²SCAN+rVV10", "program": "our DFT code", "energy_above_hull_meV_per_atom": 113, "magnetic_order": "none"}, "notes_on_the_results": {"notes": ["Within 1.5 eV of the Fermi level the density of states, per eV and atom and averaged over about 0.1 eV, is highest (5.53) at +1.10 eV. It stays above half of that from +0.93 to +1.28 eV. Within 1.5 eV of the Fermi level it is lowest (0.014) at −1.05 eV."]}, "run_times": {"this_property": ["Our DFT code, r²SCAN+rVV10 single point with density of states (9 atoms, 192 k-points, 1,176-point k-mesh for the density of states): 16 s on 16 vCPUs (AMD EPYC)."]}}